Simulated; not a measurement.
{"material": "amorphous La₃₁Te₆₉ oxide", "nominal_atomic_percent": {"La": 10.9, "O": 64.85, "Te": 24.25}, "how_its_cells_were_made": "The learned potential PET-MAD-S 1.6 cooled 6 melts of about 99 atoms (starting temperature 3300 to 3700 K) at 73 to 82 K/ps, with its pressure corrected to DFT's, to 45% of their starting temperature, and then to 300 K in a few ps. VASP, in r²SCAN+rVV10 without spin, then relaxed each glass's atoms and volume at 0 K. Springs kept the hot anions from pairing. So fast a quench leaves more disorder than a real glass has, and the composition may really crystallise or unmix.", "cell": "Number 6 of 6. One cell's values scatter about the glass's.", "atoms_in_the_cell": {"La": 10, "O": 63, "Te": 24}, "structure": {"method": "A learned potential's quench, last relaxed in r²SCAN+rVV10 by our DFT code.", "cubic_cell_side_angstrom": 11.631, "positions_angstrom": {"La": [[0.22, 11.45, 5.29], [1.79, 2.15, 2.27], [5.94, 11.09, 7.29], [6.12, 4.27, 2.29], [7.55, 3.15, 6.33], [6.19, 8.6, 1.6], [2.36, 6.29, 8.03], [0.83, 8.26, 3.27], [10.37, 11.08, 1.83], [7.04, 0.36, 3.33]], "O": [[10.82, 6.53, 4.08], [6.67, 8.14, 4.03], [2.03, 6.11, 2.59], [4.35, 8.41, 0.13], [9.7, 11.0, 4.27], [0.12, 7.87, 7.96], [1.18, 6.57, 5.89], [8.31, 4.86, 3.65], [1.14, 10.33, 7.36], [0.3, 1.16, 0.54], [10.2, 10.67, 7.48], [7.34, 10.54, 5.43], [9.45, 4.6, 6.51], [3.63, 3.75, 2.73], [4.73, 4.09, 0.28], [2.26, 9.62, 4.93], [5.36, 9.31, 9.09], [7.21, 1.47, 10.9], [8.42, 2.27, 4.18], [9.53, 8.72, 9.22], [5.72, 1.02, 5.2], [6.3, 10.82, 0.42], [1.51, 1.72, 6.03], [9.96, 6.01, 1.55], [11.54, 4.57, 8.46], [4.85, 0.84, 9.18], [7.26, 6.44, 1.77], [1.72, 5.41, 10.21], [4.69, 6.18, 2.94], [3.05, 0.19, 1.18], [7.01, 7.45, 6.58], [5.07, 10.54, 2.89], [4.89, 2.44, 7.13], [8.07, 8.49, 11.57], [0.19, 1.01, 9.28], [11.25, 8.85, 5.29], [7.6, 3.78, 0.52], [0.91, 7.12, 0.6], [10.33, 1.63, 6.61], [3.6, 11.15, 7.01], [1.35, 4.22, 0.75], [5.84, 1.74, 1.84], [9.05, 3.18, 8.8], [9.81, 10.72, 11.11], [10.63, 5.17, 10.9], [5.62, 3.68, 4.8], [7.0, 5.01, 7.98], [8.1, 9.82, 2.74], [4.69, 6.65, 7.55], [2.52, 1.76, 10.52], [2.74, 8.15, 9.51], [9.98, 3.25, 1.74], [4.88, 9.17, 5.94], [11.23, 1.56, 3.44], [0.64, 10.53, 2.96], [7.81, 1.02, 7.46], [2.85, 0.57, 3.79], [3.94, 3.66, 9.32], [10.7, 8.6, 1.61], [5.37, 5.9, 10.04], [8.58, 1.04, 1.57], [2.46, 4.15, 6.87], [1.53, 3.79, 4.19]], "Te": [[10.05, 3.09, 3.61], [5.58, 0.89, 0.14], [3.47, 1.93, 8.59], [5.54, 7.49, 5.38], [1.2, 0.39, 10.7], [5.61, 4.04, 10.28], [10.57, 7.26, 0.27], [8.79, 2.38, 0.24], [4.37, 2.32, 5.29], [8.6, 9.47, 4.58], [3.89, 9.42, 10.26], [3.25, 5.26, 3.81], [3.19, 10.7, 2.7], [6.36, 6.75, 8.44], [11.35, 9.59, 8.63], [9.56, 4.92, 8.34], [0.37, 4.04, 10.39], [9.61, 0.99, 8.17], [2.36, 5.82, 0.55], [2.83, 9.48, 6.7], [0.93, 3.48, 5.99], [11.0, 7.08, 5.92], [8.72, 6.54, 2.97], [8.38, 9.83, 10.32]]}}, "density": {"method": "The volume that VASP's r²SCAN+rVV10 gave after the learned potential's quench.", "known_error": "It was 4% from the measured density (root mean square) in 45 oxide glasses and dense films.", "g_per_cm3": 5.76}, "thermal_conductivity": {"method": "Calculated by the harmonic theory of Allen and Feldman, in r²SCAN+rVV10 without spin, by our plane-wave PAW DFT code. That relaxed the cell's atoms again at its volume, to 0.003 eV/Å, and found its force constants by perturbation theory, at 500 eV and Γ. They were interpolated to 4×4×4 wavevectors, with the long-ranged forces of the Born charges. A mode's diffusivity sums its couplings to the others by the heat flux, and we gave that sum's delta function a Gaussian's standard deviation of 0.87 meV, which is four spacings of the lower half of the modes. The modes have Bose–Einstein statistics, and the structure is frozen at every temperature. Anharmonicity, the long free paths of sound waves, any electrons' heat and a film's interfaces are left out.", "known_error": "It usually reads low, and it failed its check on films. For about 55 bulk oxide glasses at room temperature, it gave a median 0.8 of the measured value, and 0.65 to 1.1 for eight in ten. About a quarter of those were measured as diffusivities, which we multiplied by our own heat capacities. For 19 oxide and nitride films the median was 0.8 too, but that range was 0.5 to 1.6, and it predicted the changes between one laboratory's films no better than assuming none. In–Zn and In–Ga–Zn oxides read 0.45 to 0.75, and no oxide of Hf or Zr could be checked. Other temperatures are nearly unchecked, and the cold values can be much lower still, as Si₃N₄'s was at 100 K.", "at_300_k_w_per_m_k": 0.502, "along_x_y_and_z_at_300_k_w_per_m_k": [0.517, 0.462, 0.528], "by_temperature_w_per_m_k": {"100 K": 0.316, "150 K": 0.392, "200 K": 0.442, "250 K": 0.477, "300 K": 0.502, "400 K": 0.534, "500 K": 0.552, "600 K": 0.563}}, "dielectric_response": {"method": "Perturbation theory in r²SCAN+rVV10 by our DFT code, on a shifted 2×2×2 mesh, with the ions' part from the harmonic modes at Γ. One soft mode can dominate that part in a cell.", "known_error": "These weren't themselves checked against measurements. In 356 oxide cells both constants were a median 2% above those of a method in VASP, whose static constant erred by about 25% against measured oxides. That one was 1.6 to 1.8 times too high for five of nine films with much La or Zr, and only 0.4 to 0.6 of the four highest measured constants, those of Nb₂O₅, SrTa₂O₆, LaLuO₃ and a bismuth borate.", "electronic_dielectric_constant": 4.32, "static_dielectric_constant": 18.8, "mean_born_charges_e": {"La": 4.38, "O": -2.16, "Te": 3.85}}, "run_times": ["r²SCAN+rVV10 relaxation, perturbation theory with a field and Allen–Feldman sums in our DFT code (97 atoms): 726 s on 16 vCPUs (AMD EPYC)."]}